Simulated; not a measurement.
{"material": "amorphous Ca₀.₆Si₀.₄O₁.₄ on GaN", "family": "amorphous insulators on GaN and silicon carbide", "design": {"channel": "GaN", "host": "Ca", "guest": "Si", "share": 0.4, "nitrogen": 0}, "what": "one cell of amorphous Ca₀.₆Si₀.₄O₁.₄", "formula": "Ca28O66Si19", "method": "Quenched from the melt with the learned potential PET-MAD, which also gave the vibrations, and relaxed with its cell in r²SCAN (our DFT code). The gap with vibrations is from one snapshot, so its difference from the gap at rest is noisy. A gap is at Γ. It passes over one filled level for every 20 anions, and up to as many empty ones that are spread over fewer than ten atoms. The optical permittivity is from r²SCAN in VASP.", "check_against_measurements": {"summary": "Barriers for holes were compared with 18 photoemission values from three groups, mostly of simple oxides on GaN. A change of insulator within one group's values was 0.63 eV off, against 1.03 eV for predicting no change, but among the metal oxides alone it was hardly better than predicting no change. Barriers for electrons failed the same check (1.6 eV off, no better than no change), and oxynitrides, the interface's own dipole and the other properties are unchecked.", "properties": {"barrier for holes": {"bar": "missed, with an error in a change of 0.63 eV, where 0.5 was allowed and predicting no change gives 1.03", "least_change_taken_as_resolved": "0.65 eV"}}, "failed": {"barrier for electrons": "an error in a change of 1.63 eV, against a bar of 0.50 and 1.60 for predicting no change"}}, "known_limit": "Against 12 measured cases on GaN and SiC, ten of this method's conduction edges were within about 0.8 eV, as often high as low. MgO's was about 3 eV too low, and that of an oxide of Al and Ti 1.5 eV too high. So a change in the barrier for electrons between insulators was no better than predicting none.", "caveats": ["By our own rule, a cell is partly crystallised if its cations' strongest Bragg peak is over half a perfect crystal's. Glassy ones have 0.15 to 0.4 of it, and some lie between.", "The hybrid's gaps of these glasses can miss those of real films by about 2 eV either way. Silica's is 9.9 eV against a measured 8.9 (Afanas'ev and Stesmans, 2000), and MgO's barriers on GaN are 2.3 eV for holes and 0.1 for electrons, against a measured 1.2 and 2.8 (Supardan and colleagues, 2019)."], "quench_ps": 14.4, "partly_crystallised": false, "density_g_cm3": 2.861, "optical_permittivity_zz": 2.743, "gap_ev": {"r2scan": 4.352, "hse06": 5.373, "dielectric_dependent_pbe0": 7.159, "dielectric_dependent_pbe0_with_vibrations": 7.129}, "cations": {"Ca": {"anions_around": 6.25, "median_bond_angstrom": 2.406}, "Si": {"anions_around": 4.0, "median_bond_angstrom": 1.628}}, "largest_force_left_ev_angstrom": 0.033, "structure_from_learned_potential": {"lattice_angstrom": [[11.636, 0.0, 0.0], [0.0, 11.636, 0.0], [0.0, 0.0, 11.636]], "sites_fractional": [["O", 0.847, 0.8561, 0.2487], ["O", 0.8079, 0.0938, 0.2709], ["Si", 0.7264, 0.5682, 0.4161], ["Ca", 0.2563, 0.0291, 0.1448], ["Ca", 0.6046, 0.3322, 0.4113], ["O", 0.3782, 0.7616, 0.8612], ["O", 0.8904, 0.3167, 0.904], ["Ca", 0.4222, 0.8152, 0.0569], ["Ca", 0.5439, 0.0771, 0.5537], ["O", 0.4627, 0.9392, 0.6751], ["Ca", 0.6087, 0.0356, 0.277], ["O", 0.2031, 0.4786, 0.849], ["O", 0.9441, 0.9131, 0.7396], ["Ca", 0.8697, 0.006, 0.1103], ["Ca", 0.0947, 0.245, 0.2745], ["Ca", 0.0866, 0.0093, 0.6232], ["Si", 0.1061, 0.0001, 0.3605], ["O", 0.421, 0.9167, 0.23], ["Ca", 0.5653, 0.811, 0.7955], ["O", 0.7198, 0.7116, 0.423], ["O", 0.279, 0.4013, 0.6099], ["O", 0.158, 0.7132, 0.8348], ["Si", 0.4209, 0.2184, 0.2421], ["Ca", 0.29, 0.174, 0.4545], ["O", 0.0855, 0.2489, 0.9842], ["O", 0.9829, 0.399, 0.7068], ["O", 0.2155, 0.9205, 0.7877], ["Ca", 0.6553, 0.7193, 0.2267], ["O", 0.7104, 0.2983, 0.2248], ["O", 0.3277, 0.5157, 0.4183], ["O", 0.5989, 0.7256, 0.0353], ["O", 0.9927, 0.4198, 0.0925], ["Si", 0.7691, 0.1891, 0.5675], ["O", 0.4836, 0.4256, 0.7203], ["O", 0.9416, 0.5441, 0.8717], ["Si", 0.8269, 0.2262, 0.2414], ["Ca", 0.0795, 0.8768, 0.9273], ["O", 0.5713, 0.6155, 0.8485], ["O", 0.3466, 0.2429, 0.7511], ["O", 0.477, 0.1476, 0.1313], ["O", 0.7604, 0.437, 0.7746], ["O", 0.6787, 0.5316, 0.2916], ["Ca", 0.841, 0.4729, 0.2118], ["Si", 0.868, 0.8065, 0.6909], ["O", 0.4763, 0.6889, 0.2819], ["O", 0.472, 0.1542, 0.3561], ["O", 0.2993, 0.7766, 0.647], ["Si", 0.5567, 0.0888, 0.0222], ["Si", 0.9191, 0.7668, 0.1712], ["Ca", 0.3449, 0.0592, 0.818], ["Si", 0.8923, 0.4277, 0.8101], ["O", 0.3949, 0.8512, 0.4629], ["Si", 0.6742, 0.8098, 0.5146], ["O", 0.0365, 0.9047, 0.4364], ["O", 0.7729, 0.7594, 0.7825], ["O", 0.6904, 0.514, 0.0216], ["O", 0.4602, 0.2639, 0.5558], ["Ca", 0.1062, 0.5487, 0.9896], ["Ca", 0.6277, 0.2991, 0.7857], ["O", 0.4633, 0.3502, 0.2384], ["Ca", 0.0763, 0.5835, 0.7158], ["O", 0.1632, 0.3473, 0.4259], ["O", 0.8941, 0.2178, 0.1111], ["Si", 0.3561, 0.8974, 0.5937], ["O", 0.8927, 0.1227, 0.5798], ["O", 0.2831, 0.202, 0.2416], ["O", 0.6937, 0.1408, 0.4599], ["O", 0.8461, 0.6514, 0.1531], ["O", 0.0665, 0.0353, 0.2309], ["Si", 0.5812, 0.5938, 0.987], ["O", 0.7716, 0.3252, 0.5485], ["Ca", 0.9516, 0.3813, 0.5036], ["Ca", 0.6587, 0.5674, 0.6866], ["Ca", 0.1614, 0.3212, 0.7649], ["Si", 0.0888, 0.1226, 0.9189], ["O", 0.105, 0.1172, 0.4364], ["O", 0.2813, 0.0129, 0.578], ["Ca", 0.5883, 0.3565, 0.0872], ["Si", 0.1821, 0.7362, 0.1862], ["O", 0.8638, 0.5416, 0.4235], ["Ca", 0.3793, 0.5355, 0.224], ["O", 0.218, 0.6132, 0.1355], ["Ca", 0.8742, 0.092, 0.7775], ["O", 0.9485, 0.7089, 0.6335], ["O", 0.6331, 0.9164, 0.4372], ["O", 0.5896, 0.7449, 0.603], ["Ca", 0.3785, 0.5457, 0.8491], ["Si", 0.3418, 0.8654, 0.3317], ["O", 0.4652, 0.5272, 0.0302], ["Ca", 0.4597, 0.6494, 0.4643], ["O", 0.2107, 0.8369, 0.0942], ["O", 0.2527, 0.7584, 0.3069], ["Si", 0.9625, 0.3055, 0.0243], ["O", 0.2462, 0.9719, 0.3452], ["O", 0.5902, 0.2035, 0.9486], ["O", 0.4729, 0.9957, 0.9581], ["O", 0.7898, 0.8606, 0.5806], ["Si", 0.2631, 0.7909, 0.7872], ["O", 0.9365, 0.8159, 0.0411], ["O", 0.9739, 0.0503, 0.9491], ["O", 0.9145, 0.3016, 0.3188], ["Ca", 0.8136, 0.667, 0.9539], ["Ca", 0.8471, 0.9861, 0.4245], ["Ca", 0.0074, 0.6956, 0.4477], ["O", 0.0828, 0.1412, 0.78], ["O", 0.6979, 0.1505, 0.6864], ["O", 0.0454, 0.7334, 0.2306], ["Si", 0.2229, 0.4579, 0.4865], ["O", 0.6298, 0.5196, 0.5035], ["O", 0.2041, 0.0633, 0.9637], ["O", 0.1192, 0.5454, 0.524], ["O", 0.663, 0.0248, 0.0839], ["Si", 0.3976, 0.3342, 0.6584]]}, "structure_after_r2scan": {"lattice_angstrom": [[11.48, -0.2, -0.084], [-0.2, 11.9, 0.308], [-0.084, 0.308, 11.534]], "sites_fractional": [["O", 0.8458, 0.8477, 0.2492], ["O", 0.8063, 0.0948, 0.2741], ["Si", 0.7226, 0.5663, 0.4176], ["Ca", 0.265, 0.0341, 0.1361], ["Ca", 0.6034, 0.3319, 0.4082], ["O", 0.3813, 0.747, 0.8718], ["O", 0.8812, 0.3304, 0.914], ["Ca", 0.4304, 0.8081, 0.0769], ["Ca", 0.5351, 0.0736, 0.5529], ["O", 0.4651, 0.9321, 0.6825], ["Ca", 0.6031, 0.041, 0.2813], ["O", 0.2044, 0.4822, 0.8496], ["O", 0.9529, 0.9061, 0.7325], ["Ca", 0.8703, 0.0091, 0.1165], ["Ca", 0.0907, 0.2547, 0.2728], ["Ca", 0.0834, 0.0163, 0.6161], ["Si", 0.1019, 0.0044, 0.3551], ["O", 0.4254, 0.9246, 0.2415], ["Ca", 0.5682, 0.7982, 0.796], ["O", 0.6996, 0.7059, 0.4177], ["O", 0.2856, 0.4072, 0.609], ["O", 0.1507, 0.7148, 0.8511], ["Si", 0.418, 0.2212, 0.2418], ["Ca", 0.2874, 0.1825, 0.4589], ["O", 0.0809, 0.2507, 0.9693], ["O", 0.9836, 0.4094, 0.7124], ["O", 0.2305, 0.9159, 0.8035], ["Ca", 0.6693, 0.7136, 0.2147], ["O", 0.7098, 0.295, 0.2131], ["O", 0.3303, 0.5199, 0.4091], ["O", 0.6094, 0.7231, 0.0222], ["O", 0.0097, 0.4133, 0.0965], ["Si", 0.7668, 0.1775, 0.5638], ["O", 0.4905, 0.4165, 0.7251], ["O", 0.9453, 0.5486, 0.8745], ["Si", 0.8256, 0.2263, 0.2424], ["Ca", 0.0845, 0.8844, 0.9314], ["O", 0.5739, 0.6095, 0.8452], ["O", 0.335, 0.2433, 0.7521], ["O", 0.4785, 0.1574, 0.1338], ["O", 0.7602, 0.4448, 0.7702], ["O", 0.6836, 0.5276, 0.2911], ["Ca", 0.8339, 0.4696, 0.195], ["Si", 0.8759, 0.799, 0.6878], ["O", 0.4805, 0.6867, 0.2463], ["O", 0.4632, 0.1552, 0.3606], ["O", 0.2882, 0.7774, 0.6588], ["Si", 0.55, 0.0929, 0.0255], ["Si", 0.9239, 0.769, 0.1734], ["Ca", 0.3464, 0.0628, 0.8224], ["Si", 0.892, 0.4372, 0.8133], ["O", 0.3911, 0.857, 0.4718], ["Si", 0.6718, 0.8031, 0.5113], ["O", 0.0351, 0.908, 0.4375], ["O", 0.777, 0.7591, 0.7815], ["O", 0.6965, 0.5168, 0.0275], ["O", 0.4607, 0.2635, 0.5623], ["Ca", 0.1151, 0.5564, 0.9905], ["Ca", 0.6439, 0.2906, 0.7663], ["O", 0.4663, 0.35, 0.2371], ["Ca", 0.0868, 0.5874, 0.7168], ["O", 0.1641, 0.3505, 0.427], ["O", 0.9032, 0.2181, 0.1177], ["Si", 0.3525, 0.8958, 0.6039], ["O", 0.8871, 0.108, 0.5727], ["O", 0.2782, 0.2064, 0.2345], ["O", 0.6845, 0.1467, 0.4537], ["O", 0.8573, 0.6502, 0.1548], ["O", 0.0594, 0.0356, 0.2239], ["Si", 0.5862, 0.5921, 0.9856], ["O", 0.7742, 0.3123, 0.5636], ["Ca", 0.9493, 0.3906, 0.5081], ["Ca", 0.6464, 0.5614, 0.6821], ["Ca", 0.158, 0.3265, 0.769], ["Si", 0.0776, 0.1259, 0.9115], ["O", 0.1037, 0.1176, 0.4288], ["O", 0.2845, 0.0126, 0.5813], ["Ca", 0.5831, 0.3507, 0.0737], ["Si", 0.1879, 0.7407, 0.195], ["O", 0.8608, 0.5515, 0.4394], ["Ca", 0.382, 0.528, 0.2131], ["O", 0.2175, 0.6211, 0.1472], ["Ca", 0.8659, 0.0651, 0.7709], ["O", 0.9571, 0.7063, 0.6372], ["O", 0.6362, 0.9146, 0.4372], ["O", 0.5835, 0.7385, 0.6012], ["Ca", 0.3852, 0.5375, 0.8438], ["Si", 0.3366, 0.8805, 0.3404], ["O", 0.4686, 0.521, 0.0284], ["Ca", 0.4604, 0.6591, 0.4377], ["O", 0.2188, 0.8422, 0.1004], ["O", 0.2602, 0.7643, 0.3177], ["Si", 0.9676, 0.308, 0.0248], ["O", 0.2424, 0.9792, 0.3422], ["O", 0.5828, 0.2014, 0.9387], ["O", 0.4531, 0.0023, 0.9793], ["O", 0.7967, 0.8436, 0.571], ["Si", 0.2643, 0.7864, 0.8031], ["O", 0.9376, 0.8234, 0.0426], ["O", 0.9614, 0.0522, 0.9455], ["O", 0.908, 0.3043, 0.3233], ["Ca", 0.8232, 0.6703, 0.9526], ["Ca", 0.8464, 0.9794, 0.4235], ["Ca", 0.0094, 0.6982, 0.4496], ["O", 0.072, 0.1436, 0.7705], ["O", 0.6934, 0.1294, 0.6823], ["O", 0.0506, 0.7417, 0.2392], ["Si", 0.2254, 0.461, 0.4832], ["O", 0.6232, 0.5096, 0.5015], ["O", 0.1933, 0.0673, 0.9585], ["O", 0.1227, 0.5438, 0.5201], ["O", 0.6581, 0.0302, 0.0881], ["Si", 0.3984, 0.3327, 0.6609]]}, "run_times": ["r²SCAN and HSE06 on the channel's crystal in our DFT code (4 atoms): 11 s on 16 vCPUs (Intel Xeon).", "melt, quench and vibrations of the glass with PET-MAD, 6 runs (113 atoms): 1,828 to 2,548 s each on 4 vCPUs (AMD EPYC).", "r²SCAN relaxation of the glass in our DFT code, 6 runs (113 atoms): 233 to 663 s each on 16 vCPUs (AMD EPYC, Intel Xeon).", "levels of the glass in our DFT code, once with HSE06 and twice with dielectric-dependent PBE0, 6 runs (113 atoms): 206 to 513 s each on 16 vCPUs (AMD EPYC, Intel Xeon).", "melt and quench of the insulator on the channel with PET-MAD, 10 runs (297 atoms): 826 to 1,990 s each on 16 vCPUs (AMD EPYC, Intel Xeon).", "r²SCAN relaxation of the stack in our DFT code, 10 runs (387 atoms): 422 to 897 s each on 16 vCPUs (Intel Xeon)."]}